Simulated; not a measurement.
{"formula": "Hf3CuZn2", "space_group": "P4/mmm", "property": "relaxed structure and formation energy", "method": {"name": "r²SCAN", "program": "dft", "known_error": "On alloys and other crystals with few anions or none in our tests, it missed measured formation enthalpies by 0.05 eV per atom and volumes by 1.5% on average. Its competing phases and elements may have used any of our builds. Put on one zero, their energies agreed within 0.13 meV per atom in nine of ten, but about one magnetic run in fifty ended in another state."}, "notes": ["A learned potential took the relaxation's first steps, and DFT finished it. No distortion of lower symmetry was looked for, except any that an order of spins or orbitals brings, so the crystal may be unstable against one.", "The values with spin–orbit coupling rest on a further run, with no atom moved and the spins started along c. All the others leave it out.", "The hull is built from a list of measured and predicted phases of these elements, in the same method. Most of those were relaxed by a learned potential and then loosely by DFT, which in a few left the potential's cell as it was.", "In our tests the cohesive energies of 22 transition metals missed by 0.4 eV per atom on average, and a compound carries its elements' errors in proportion.", "The states at the Fermi level are averaged over about 0.1 eV.", "A label such as Hf1 counts that element's sites, in the structure's order.", "The formation energy is relative to hcp Hf, fcc Cu and hcp Zn.", "Our list of phases has no other structure of this formula, so none was compared."], "caution": "Some of these results are doubtful; see the notes after them.", "values": {"formation_energy_eV_per_atom": -0.175, "energy_above_hull_meV_per_atom": 54, "cohesive_energy_eV_per_atom": 4.5, "band_gap_eV": 0.0, "states_at_fermi_level_per_eV_per_atom": 0.78, "unenhanced_sommerfeld_coefficient_mJ_per_K2_per_mol_of_atoms": 1.83, "density_g_per_cm3": 11.63, "volume_Å3_per_atom": 17.37, "magnetic_order": "ferromagnetic", "kind_of_order_is_decided_in_this_method": false, "net_moment_μB_per_formula_unit": 0.72, "formation_energy_with_spin_orbit_eV_per_atom": -0.177, "band_gap_with_spin_orbit_eV": 0.0, "dimensions_of_bonding": 3, "is_polar": false, "nearest_neighbours_Å": {"Hf–Cu": 2.8, "Hf–Zn": 2.84}, "neighbours": {"Hf1": "8 Zn at 2.84 Å and 6 Hf (4 at 3.27 and 2 at 3.30 Å)", "Hf2": "4 Cu at 2.80 Å, 4 Zn at 2.84 Å and 6 Hf (1 at 3.15, 4 at 3.27 and 1 at 3.30 Å)", "Cu": "8 Hf at 2.80 Å, 2 Zn at 3.23 Å and 4 Cu at 3.27 Å", "Zn": "8 Hf at 2.84 Å, 1 Cu at 3.23 Å and 5 Zn (4 at 3.27 and 1 at 3.29 Å)"}, "lowest_mixture_of_other_formulas": [{"formula": "Hf2Zn", "space_group": "I4/mmm", "share_of_atoms": 0.5, "formation_energy_eV_per_atom": -0.202, "structure_is_from": "the Materials Project"}, {"formula": "HfCuZn", "space_group": "P-62m", "share_of_atoms": 0.5, "formation_energy_eV_per_atom": -0.256, "structure_is_from": "Alexandria"}], "energy_above_that_mixture_meV_per_atom": 54}, "structure": {"cell": {"a": 3.269, "c": 9.752}, "sites": [["Hf", "1a", 0, 0, 0], ["Hf", "2g", 0, 0, 0.3387], ["Cu", "1d", 0.5, 0.5, 0.5], ["Zn", "2h", 0.5, 0.5, 0.1689]], "relaxed_in": "r²SCAN", "before_relaxation": {"source": "a calculated one from the Alexandria database", "space_group": "P4/mmm", "cell": {"a": 3.248, "c": 10.061}, "sites": [["Hf", "1a", 0, 0, 0], ["Hf", "2g", 0, 0, 0.338], ["Cu", "1d", 0.5, 0.5, 0.5], ["Zn", "2h", 0.5, 0.5, 0.1697]]}}, "notes_on_the_results": {"notes": ["Another state ties with parallel spins, which are shown by convention.", "The magnetic order is undecided, since the lowest states are too close to rank with confidence. DFT often gives a metal weak moments that the real one lacks, so this one's may not be real.", "Its states at the Fermi level have no value with spin–orbit coupling, since the ground state and the further runs with it and without it don't all have the same net moment, which may or may not be the coupling's doing."]}, "run_times": {"relaxation_and_ground_state": ["The learned potential PET-MAD, first guess at the structure, which DFT may not use (6 atoms): 12 s on 4 vCPUs (Intel Xeon).", "r²SCAN single point, 19 runs: from 8 s (6 atoms, 324 k-points, light settings) to 91 s (12 atoms, 192 k-points, spin-polarised, light settings) on 4 vCPUs, summing to 14 min.", "r²SCAN single point (12 atoms, 484 k-points, spin-polarised): 24 s on 16 vCPUs (AMD EPYC).", "r²SCAN relaxation, 4 runs: from 10 s (6 atoms, 968 k-points, 5 steps) to 34 s (12 atoms, 484 k-points, spin-polarised, 4 steps) on 16 vCPUs (AMD EPYC), summing to 75 s.", "r²SCAN relaxation (6 atoms, 384 k-points, 4 steps): 16 s on 4 vCPUs (AMD EPYC).", "r²SCAN single point with band energies (6 atoms, 968 k-points, bands at 205 k-points, spin-polarised): 19 s on 16 vCPUs (AMD EPYC).", "r²SCAN single point with density of states (6 atoms, 243 k-points, 1,944-point k-mesh for the density of states, spin-polarised): 12 s on 16 vCPUs (AMD EPYC).", "r²SCAN+SOC single point with density of states (6 atoms, 243 k-points, 1,944-point k-mesh for the density of states): 33 s on 16 vCPUs (AMD EPYC).", "Together these used 1.7 vCPU-hours."]}}